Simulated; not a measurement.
{"formula": "Cu2MgSe2", "space_group": "Pnnm", "property": "electric field gradients and quadrupole couplings", "method": {"name": "r²SCAN", "program": "dft", "known_error": "In our tests on 74 crystals, 83 quadrupole couplings of various elements lay typically 10% from the measured ones, and within 25% four times in five, though small ones can be far off."}, "notes": ["The gradients are for atoms at rest. Vzz is the tensor's principal value of largest size. A coupling is the size of eQVzz/h, for the isotope's tabulated quadrupole moment Q (Stone, IAEA, INDC(NDS)-0833, 2021).", "The remaining notes are on the crystal's structure and ground state.", "r²SCAN puts Cu's and Ag's filled d levels too high, so such a compound's gap is typically 0.6 to 1.1 eV too narrow, and can close."], "structure": {"cell": {"a": 6.532, "b": 7.006, "c": 3.952}, "sites": [["Cu", "4g", 0.1183, 0.363, 0], ["Mg", "2a", 0, 0, 0], ["Se", "4g", 0.2654, 0.6831, 0]], "relaxed_in": "r²SCAN", "starting_structure": "a calculated one from the Alexandria database"}, "values": {"sites": {"Cu": {"Vzz_1e21_V_per_m2": 1.59, "asymmetry": 0.22, "Vzz_axis": "at 25° to its shortest bond (to Se)", "isotope": "63Cu", "quadrupole_coupling_size_MHz": 8.45, "highest_NQR_line_MHz": 4.26}, "Mg": {"Vzz_1e21_V_per_m2": -1.28, "asymmetry": 0.2, "isotope": "25Mg", "quadrupole_coupling_size_MHz": 6.15, "highest_NQR_line_MHz": 1.83}, "Se": {"Vzz_1e21_V_per_m2": 5.03, "asymmetry": 0.69}}}, "ground_state": {"method": "r²SCAN", "program": "dft", "energy_above_hull_meV_per_atom": 79, "magnetic_order": "none"}, "notes_on_the_results": {"notes": ["By Löwdin's projections, Cu's d orbitals hold 9.86 electrons, and dxy + dx²−y² − (dxz + dyz)/2 − dz² is +0.03, with z along the axis of Vzz. These counts move charge from anions to cations, so they compare only between sites with like neighbours, and to about 0.03 electron. A positive imbalance makes Vzz more positive, but uneven p orbitals, which aren't counted, often outweigh it."]}, "run_times": {"this_property": ["r²SCAN single point with electric field gradients (10 atoms, 224 k-points): 16 s on 4 vCPUs (AMD EPYC).", "r²SCAN single point (10 atoms, 224 k-points): 23 s on 4 vCPUs (AMD EPYC).", "Together these used 2.6 vCPU-minutes."]}}